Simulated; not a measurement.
{"material": "amorphous Fe₇₄Zr₁₃Si₇Co₆", "nominal_atomic_percent": {"Co": 6.0, "Fe": 74.0, "Si": 7.0, "Zr": 13.0}, "how_its_cells_were_made": "The learned potential PET-OMat-S 1.0 cooled 4 melts of about 100 atoms (starting temperature 1700 to 2000 K) at 19 to 22 K/ps, with its pressure corrected to DFT's, to 45% of their starting temperature, and then to 300 K in a few ps. VASP, in r²SCAN at one k-point, with collinear spin from a ferromagnetic start, then relaxed each glass's atoms and volume at 0 K. So fast a quench leaves more disorder than a real glass has, and the composition may really crystallise or unmix.", "cell": "Number 2 of 4. One cell's values scatter about the glass's.", "atoms_in_the_cell": {"Co": 6, "Fe": 74, "Si": 7, "Zr": 13}, "structure": {"method": "A learned potential's quench, relaxed in r²SCAN by VASP.", "cubic_cell_side_angstrom": 10.986, "positions_angstrom": {"Co": [[4.29, 10.16, 5.18], [7.4, 3.12, 0.38], [0.67, 4.23, 6.22], [3.75, 2.56, 2.8], [8.88, 5.31, 10.76], [8.84, 1.4, 4.72]], "Fe": [[3.86, 6.82, 7.61], [9.56, 2.99, 6.38], [8.52, 10.35, 9.84], [10.08, 4.66, 8.09], [6.93, 6.11, 3.73], [2.84, 3.67, 9.92], [9.86, 9.21, 2.07], [8.05, 10.79, 3.03], [10.66, 5.07, 1.17], [3.48, 0.25, 2.96], [0.78, 5.71, 4.45], [1.83, 5.59, 0.08], [3.78, 4.54, 1.39], [6.21, 1.09, 10.3], [3.12, 7.53, 1.16], [1.16, 10.13, 2.27], [0.8, 9.3, 6.84], [9.43, 7.85, 0.03], [8.32, 0.82, 0.69], [9.72, 2.89, 0.9], [0.26, 3.72, 10.13], [1.66, 10.01, 9.08], [5.08, 3.12, 6.12], [1.81, 7.6, 8.69], [3.23, 9.23, 7.16], [7.19, 7.37, 10.04], [2.9, 6.37, 3.63], [4.95, 0.7, 6.81], [0.47, 2.47, 8.1], [10.92, 6.32, 9.74], [5.53, 8.96, 7.68], [4.66, 4.48, 8.01], [7.71, 7.26, 1.74], [4.11, 10.76, 8.96], [6.88, 0.22, 8.2], [8.82, 6.68, 8.29], [3.23, 5.11, 5.92], [7.35, 7.48, 6.1], [2.64, 2.99, 7.12], [2.16, 7.33, 6.02], [2.25, 0.53, 7.27], [7.48, 3.66, 4.63], [1.08, 8.51, 10.96], [6.13, 9.65, 9.97], [0.87, 7.19, 1.91], [3.22, 1.5, 5.17], [4.95, 6.47, 2.41], [9.5, 8.52, 6.36], [10.18, 0.9, 2.41], [1.82, 5.15, 8.28], [8.27, 4.65, 2.24], [3.84, 8.51, 9.64], [0.12, 6.76, 7.09], [0.61, 1.68, 5.78], [4.69, 4.54, 4.01], [5.96, 0.9, 1.65], [4.18, 2.06, 8.76], [7.56, 9.54, 0.95], [7.06, 4.88, 9.43], [10.4, 8.67, 8.86], [2.98, 8.79, 3.29], [5.99, 3.59, 2.24], [2.19, 3.53, 4.37], [7.61, 4.35, 7.2], [1.96, 10.29, 4.97], [4.03, 1.92, 0.46], [5.96, 5.33, 5.86], [9.71, 6.55, 2.8], [5.3, 3.57, 10.5], [2.06, 1.37, 9.67], [6.46, 5.51, 0.75], [7.4, 1.88, 6.48], [8.4, 8.31, 3.95], [10.23, 10.51, 4.52]], "Si": [[8.06, 2.23, 2.6], [6.23, 6.54, 7.93], [5.51, 8.02, 0.63], [7.9, 8.91, 8.11], [6.3, 2.71, 8.37], [1.31, 1.18, 3.6], [1.63, 4.89, 2.39]], "Zr": [[10.84, 0.13, 10.77], [1.49, 2.47, 1.24], [7.26, 10.16, 5.71], [4.36, 6.03, 10.1], [5.85, 1.44, 4.18], [9.16, 5.77, 5.42], [4.81, 7.57, 5.22], [9.86, 0.14, 7.41], [10.41, 3.44, 3.64], [5.74, 9.37, 2.96], [3.41, 10.31, 0.55], [8.83, 2.44, 9.26], [0.31, 8.19, 4.3]]}}, "density": {"method": "The volume that VASP's r²SCAN gave after the learned potential's quench.", "known_error": "Against 31 measured amorphous metals it was 3% high on average, and its root-mean-square error in a change was 9%.", "g_per_cm3": 7.35}}